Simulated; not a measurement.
{"formula": "TiNiGa", "space_group": "P-62m", "property": "phonon-limited electrical resistivity", "method": {"name": "An attempt at harmonic phonons and their coupling to each spin's electrons by linear response in PBEsol, without spin–orbit coupling", "program": "dft", "known_error": "It leaves out magnons and disorder of the spins, and in our tests it gave 0.24 to 0.79 times the measured resistivities of seven magnets that are ordered at 300 K, and Fe's current a polarisation of 21%, against 77% measured in a film (arXiv:2412.20531)."}, "notes": ["It's in PBEsol since the DFT code's linear response in r²SCAN doesn't take magnets."], "caution": "The crystal's structure or ground state is in some doubt; see the notes after the results.", "structure": {"cell": {"a": 6.818, "c": 3.04}, "sites": [["Ti", "3f", 0.3897, 0, 0], ["Ni", "1a", 0, 0, 0], ["Ni", "2d", "1/3", "2/3", 0.5], ["Ga", "3g", 0.7242, 0, 0.5]], "relaxed_in": "r²SCAN", "starting_structure": "a measured one from the Crystallography Open Database"}, "values": {"resistivity_300K_microohm_cm": null}, "ground_state": {"method": "r²SCAN", "program": "dft", "energy_above_hull_meV_per_atom": 0, "magnetic_order": "ferromagnetic", "kind_of_order_is_decided_in_this_method": false}, "notes_on_the_results": {"notes": ["No value is given. PBEsol loses its moments, so the response would be of another state than the ground state's. Either state may be the real one.", "The remaining notes are on the crystal's structure and ground state.", "Learned potentials relaxed some other structures of this formula and put them higher, and DFT didn't calculate them, so one may still be lower.", "The magnetic order is undecided, since the lowest states are too close to rank with confidence. DFT often gives a metal weak moments that the real one lacks, so this one's may not be real."]}, "run_times": {"this_property": ["PBEsol single point, 3 runs (9 atoms): from 14 s (128 k-points, spin-polarised) to 33 s (1,024 k-points, spin-polarised) on 4 vCPUs (AMD EPYC), summing to 72 s.", "PBEsol relaxation (9 atoms, 432 k-points, 6 steps): 33 s on 4 vCPUs (AMD EPYC).", "Together these used 7.0 vCPU-minutes."]}}